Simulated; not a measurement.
{"formula": "Ti4GaC2Sb", "space_group": "P-6m2", "property": "optical response and colour of a metal", "method": {"name": "r²SCAN", "program": "dft", "known_error": "In our tests on 21 metals, its reflectance near 633 nm missed the measured one by 4 percentage points in the median, but by 19 to 28 in copper, TiN and AuAl₂, and in an earlier test by 38 in VN."}, "notes": ["The spectrum is that of independent particles, without local fields or spin–orbit coupling. The free electrons' damping isn't calculated, but taken as 0.1 eV. The transitions between bands are smeared by 0.1 eV, and their lifetimes, which would smooth peaks and dips, are left out.", "A reflectance is a flat surface's at normal incidence, and the colour is that of its mirror reflection in daylight. They and ε are means over polarisations. The film is free-standing and has that mean ε, and the sunlight is AM1.5G. The sphere is far smaller than the wavelength, and a value for a range is a mean over photon energy. The dip is the lowest clear local minimum from 390 to 750 nm, and its place is only rough.", "The lowest plasmon is taken as the first energy at which ε₁ rises through zero with an ε₂ under 2, or under 5 if that zero is sharp. The strongest peak of energy loss can lie far higher. Over 8 eV ε₁ often grazes zero, so the plasmon can be many eV wide, and another zero could have counted. Its energy hasn't been tested against measurement."], "values": {"unscreened_plasma_energy_of_free_electrons_eV": 3.91, "least_unscreened_plasma_energy_over_polarisations_eV": 1.89, "polarisation_of_plasmon_and_onset": "across c", "lowest_plasmon_eV": 17.01, "interband_onset_eV": null, "reflectance_percent": {"450 nm": 39, "550 nm": 49, "633 nm": 56, "650 nm": 56}, "permittivity_at_633_nm": {"ε1": -3.1, "ε2": 18}, "dip_in_reflectance": {"wavelength_nm": 440, "reflectance_percent": 39}, "interband_ε2": {"0.5 eV": 79, "0.75 eV": 49, "1 eV": 34, "1.25 eV": 28, "1.5 eV": 26, "2 eV": 17, "3 eV": 12, "5 eV": 12}, "plasmonic_quality_−ε1/ε2_at_633_nm": 0.18, "colour_CIELAB": {"L*": 76, "a*": 1, "b*": 11, "C*": 11}, "sunlight_absorbed_by_an_opaque_piece_percent": 43, "daylight_through_a_10_nm_film_percent": 30, "width_of_hyperbolic_range_eV": 0.0, "absorption_of_a_small_sphere_in_water_um2_per_um3": {"400 to 700 nm": 16, "700 to 1350 nm": 5.1}, "mean_interband_ε2_from_800_to_2500_nm": 40}, "structure": {"cell": {"a": 3.147, "c": 13.305}, "sites": [["Ti", "2g", 0, 0, 0.3308], ["Ti", "2h", "1/3", "2/3", 0.1627], ["Ga", "1a", 0, 0, 0], ["C", "2i", "2/3", "1/3", 0.2468], ["Sb", "1d", "1/3", "2/3", 0.5]], "relaxed_in": "r²SCAN", "starting_structure": "a calculated one from the Open Quantum Materials Database"}, "ground_state": {"method": "r²SCAN", "program": "dft", "energy_above_hull_meV_per_atom": 42, "magnetic_order": "none"}, "notes_on_the_results": {"notes": ["The free electrons' plasma energy is 3.91 eV (4.6 across c and 1.9 along c). The plasmon is given for light polarised across c, where the crystal conducts best. That polarisation's ε₁ first rises through zero at 2.25 eV, but with an ε₂ of 13 that is too damped to count as a plasmon. The lowest zero that is sharp, or has little loss, is the plasmon at 17.01 eV.", "Up to 8 eV, the mean ε₂ of the transitions between bands has a local peak of 15 at 3.4 eV. For light polarised across c, the ε₂ of the transitions between bands is already over 1 at 0.3 eV, the lowest energy that is looked at, so no onset is given. A clear window, in which it stays under 1 just above the plasmon, is looked for only where the plasmon lies under 5 eV.", "At 633 nm, by axis, ε is −4.9 + 17i across c and 0.47 + 19i along c. Depending on the polarisation, it reflects 57% across c and 52% along c, a contrast of 5 points.", "Between 0.5 and 5 eV, a small sphere of it in water absorbs with its most prominent peak at 2.57 eV, where its cross-section for each volume is 21 μm² per μm³ and ε is 0.20 + 8.4i for the polarisation that absorbs most. By 5 eV that cross-section has risen further, to 46. The sphere's plasmon needs ε₁ near −3.5 and a small ε₂.", "From 0.95 eV to 2.19 eV, ε₁ is negative for one polarisation and positive for another, and that is the widest of several such stretches. But to count as hyperbolic it has to be larger in size than ε₂ in both, and no such range is 0.05 eV wide. Within that stretch it comes nearest at 1.41 eV, where ε is −8.7 + 28i across c and 8.6 + 27i along c."]}, "run_times": {"this_property": ["r²SCAN single point with independent-particle optics (8 atoms, 784 k-points, 99 bands, k·p interpolation between the k-points): 85 s on 4 vCPUs (AMD EPYC)."]}}